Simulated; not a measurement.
{"formula": "Rb3Tl2US6", "space_group": "C2/m", "property": "band gap", "method": {"name": "HSE06, without phonons or spin–orbit coupling", "program": "dft", "known_error": "In our tests HSE06 and r²SCAN disagreed on which magnets are half-metals, as on Co₂MnSi and Co₂FeSi, and we have no test of one spin's gap against measurement."}, "notes": ["HSE06 exaggerates a metal's splitting of the spins, and can make a half-metal of one that really has no such gap, or no moments.", "The calculation keeps the crystal's symmetry, so it could miss a gap that needs orbitals or charges to order, or atoms to pair.", "The remaining notes are on the crystal's structure and ground state.", "A partly filled 5f shell has several states in r²SCAN, and a calculation can end in one that is up to 0.1 eV per atom above the lowest, with another gap and another ranking of the magnetic orders.", "The ground state's moments on uranium are the spins alone, without the orbital moments that spin–orbit coupling brings. The real moments on uranium, and their order, may be quite different, or they may vanish.", "r²SCAN puts the filled 5f levels of uranium too high and the empty ones too low, which can close a gap, and then makes its magnetic order unreliable."], "caution": "The crystal's structure or ground state is in some doubt; see the notes after the results.", "values": {"band_gap_eV": 0.0, "gap_of_one_spin_eV": 1.4, "sizes_of_the_largest_moments_within_atomic_spheres_μB": {"U": 0.49}}, "structure": {"cell": {"a": 7.384, "b": 12.66, "c": 7.751, "beta": 107.84}, "sites": [["Rb", "2a", 0, 0, 0], ["Rb", "4g", 0, 0.3169, 0], ["Tl", "4h", 0, 0.1634, 0.5], ["U", "2d", 0, 0.5, 0.5], ["S", "4i", 0.2825, 0, 0.7061], ["S", "8j", 0.2107, 0.3542, 0.6964]], "relaxed_in": "r²SCAN+rVV10", "starting_structure": "a calculated one from the Alexandria database"}, "ground_state": {"method": "r²SCAN+rVV10", "program": "dft", "energy_above_hull_meV_per_atom": 60, "band_gap_eV": 0.0, "band_gap_with_spin_orbit_eV": 0.0, "magnetic_order": "ferromagnetic", "kind_of_order_is_decided_in_this_method": false}, "notes_on_the_results": {"notes": ["The bands touch, cross or nearly do, so any gap is under 0.05 eV.", "The band edges aren't followed once the gap has closed, so how far the bands overlap or have crossed is unknown.", "It is a half-metal in HSE06: the majority spin has a gap of 1.40 eV, with the Fermi level about 0.1 eV above the gap's lower edge.", "In r²SCAN+rVV10 it isn't a half-metal.", "The remaining notes are on the crystal's structure and ground state.", "The magnetic order is undecided, since the lowest states are too close to rank with confidence. DFT often gives a metal weak moments that the real one lacks, so this one's may not be real.", "Spin–orbit coupling takes the ground state's density of states at the Fermi level from 0.24 to 0.31 per eV per atom."]}, "run_times": {"this_property": ["HSE06 single point with band energies (12 atoms, 45 k-points, bands at 14 k-points, spin-polarised): 19 min on 16 vCPUs (Intel Xeon).", "HSE06 single point with band energies (12 atoms, 45 k-points, bands at 14 k-points, spin-polarised): 6.3 min on 32 vCPUs (Intel Xeon).", "PBEsol+U single point, 7 runs (12 atoms, 8 k-points, spin-polarised): 6 s to 2.2 min each on 4 vCPUs, summing to 4.5 min.", "PBEsol+U search for the lowest filling of the orbitals (12 atoms, 8 k-points, spin-polarised, light settings): 77 s on 4 vCPUs (AMD EPYC).", "Together these used 8.7 vCPU-hours."]}}